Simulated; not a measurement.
{"material": "amorphous Si₈₂Zr₁₈ oxynitride with 67% N", "family": "silicate glasses and oxynitrides", "design": {"base": "Si", "second": "Zr", "second_percent": 18, "third": null, "third_percent": 0, "fourth": null, "fourth_percent": 0, "nitrogen": 67}, "nominal_atomic_percent": {"N": 40.18, "O": 19.79, "Si": 32.82, "Zr": 7.21}, "method": "One cell of this glass, which learned potentials quenched from the melt and DFT then relaxed. One cell's values scatter about the glass's. Springs kept the hot anions from pairing. So fast a quench leaves more disorder than a real glass has, and the composition may really crystallise or unmix. VASP then calculated the cells in r²SCAN+rVV10 at one k-point, without spin. A learned potential proposes how the ions follow a strain or a field, and directions in which it slides are pinned. That can leave one cell's modulus a fifth too high. The moduli are Voigt's averages, an upper bound. Neighbours are counted within 1.32 times the cation's usual distance to its three nearest anions, and their means are over the cations. The mean bond length averages each kind of bond's median. The formation energy is from the elements' crystals and molecules, with no correction. The electrons' responses are plain r²SCAN's. The spectrum is of independent electrons on a finer mesh, with the empty bands raised by HSE06's shift. Tauc's line is fitted where α is 30,000 to 200,000 per cm, and no gap is given where it ends well below the cells' lowest transitions. The index is at 633 nm, from ε∞ in a finite field, with that spectrum's dispersion.", "check_against_measurements": {"summary": "Against measurements on dense films and bulk glasses of oxides and oxynitrides, this method's mean error, and its root-mean-square error in a change, were: density 1% low and 5% (45 cases); Young's modulus 18% low and 21% (29 cases); index 1% high and 3% (34 cases); dielectric constant κ 3% low and 37% (76 cases); Tauc gap 13% low and 23% (31 cases, and 1 with no value). Over amorphous materials of all sorts, they were 1% high and 2% for 50 bond lengths, and 1% high and 13% for 53 coordination numbers. No formation energy or thermal conductivity was compared.", "properties": {"density": {"bar": "met", "least_change_taken_as_resolved": "12%"}, "Young's modulus": {"bar": "missed, with an error in a change of 21% (23% among films), against a bar of 11% and 64% for predicting no change", "least_change_taken_as_resolved": "26%"}, "refractive index": {"bar": "missed, with an error in a change of 4.1% among films, against a bar of 3.5% and 19% for predicting no change", "least_change_taken_as_resolved": "7%"}, "dielectric constant κ": {"bar": "missed, with an error in a change of 37% (45% among films), against a bar of 15% and 90% for predicting no change", "least_change_taken_as_resolved": "45%"}, "Tauc gap": {"bar": "missed, with an error in a change of 23%, against a bar of 9% and 39% for predicting no change", "least_change_taken_as_resolved": "26%"}, "mean bond length": {"bar": "missed, with an error in a change of 2.7% among films, against a bar of 2% and 22% for predicting no change", "least_change_taken_as_resolved": "4%"}, "mean coordination number": {"bar": "missed, with an error in a change of 13% (15% among films), against a bar of 10% and 69% for predicting no change", "least_change_taken_as_resolved": "17%"}}}, "atoms_in_the_cell": {"N": 40, "O": 20, "Si": 33, "Zr": 7}, "density_g_per_cm3": 3.495, "youngs_modulus_gpa": 183.665, "mean_coordination": 4.425, "mean_bond_length_angstrom": 1.851, "formation_energy_ev_per_atom": -1.748, "static_dielectric_constant": 11.703, "refractive_index": 2.064, "tauc_gap_ev": 3.167, "bulk_modulus_gpa": 126.705, "shear_modulus_gpa": 72.975, "electronic_dielectric_constant": 4.089, "hse06_gap_between_levels_at_gamma_ev": 3.013, "failures": [], "structure_from_the_learned_potential": {"cubic_cell_side_angstrom": 10.492, "positions_angstrom": {"N": [[6.199, 1.137, 2.165], [0.411, 5.731, 1.075], [6.628, 3.985, 1.354], [1.493, 1.343, 9.023], [4.621, 6.923, 4.01], [2.826, 6.251, 5.709], [7.038, 2.387, 9.448], [9.641, 6.38, 8.903], [2.043, 10.349, 1.017], [1.524, 7.795, 7.949], [9.647, 2.545, 4.746], [2.403, 5.077, 3.049], [0.609, 4.155, 9.175], [5.891, 10.394, 7.364], [7.136, 7.453, 8.189], [6.739, 3.2, 3.939], [4.666, 8.945, 2.279], [6.459, 9.287, 4.378], [4.926, 4.163, 9.646], [9.034, 1.155, 8.054], [4.581, 1.573, 5.184], [8.259, 7.232, 0.391], [1.483, 1.02, 5.766], [2.776, 10.405, 3.638], [5.02, 5.306, 7.243], [4.317, 7.903, 8.019], [1.707, 7.765, 2.404], [2.71, 4.179, 0.64], [0.382, 8.254, 10.445], [1.976, 2.132, 2.376], [9.518, 7.734, 2.464], [0.145, 5.737, 6.542], [4.448, 4.507, 4.778], [1.116, 8.186, 5.21], [4.796, 6.412, 0.889], [4.341, 3.1, 2.68], [2.697, 5.915, 9.459], [7.184, 2.42, 6.463], [10.455, 0.252, 3.066], [3.129, 8.342, 10.395]], "O": [[8.712, 2.373, 2.183], [7.555, 9.449, 1.904], [8.777, 3.976, 7.806], [4.032, 1.304, 0.129], [9.562, 8.904, 8.05], [6.767, 7.068, 2.719], [5.652, 9.267, 10.338], [8.072, 0.673, 3.938], [0.436, 2.871, 7.097], [3.539, 9.728, 6.087], [2.851, 3.586, 7.839], [0.038, 5.77, 3.89], [7.333, 5.136, 9.525], [4.942, 2.313, 7.763], [8.8, 7.367, 5.247], [9.192, 9.865, 5.779], [1.812, 3.589, 5.092], [8.343, 4.823, 5.267], [3.68, 10.41, 8.741], [5.849, 7.225, 6.065]], "Si": [[1.442, 5.029, 10.353], [6.949, 10.369, 3.112], [8.015, 3.218, 5.166], [1.489, 0.591, 2.531], [2.711, 4.833, 4.71], [4.651, 8.224, 0.709], [3.003, 0.581, 5.223], [7.944, 7.888, 1.891], [1.06, 6.095, 2.631], [9.918, 7.151, 0.879], [5.024, 2.986, 4.251], [7.991, 6.584, 9.357], [9.368, 1.489, 3.404], [5.726, 1.491, 6.563], [1.465, 2.898, 8.38], [0.022, 7.853, 8.805], [9.554, 5.891, 5.205], [5.654, 8.136, 3.451], [4.43, 3.89, 8.048], [2.912, 7.484, 8.927], [4.359, 9.545, 7.505], [7.087, 2.657, 2.296], [6.539, 3.885, 10.15], [2.636, 0.611, 9.963], [5.663, 6.846, 7.68], [4.661, 6.052, 5.606], [3.906, 5.238, 10.455], [1.395, 6.986, 6.396], [8.068, 2.498, 8.042], [2.739, 3.561, 2.202], [1.778, 8.633, 0.874], [0.709, 2.503, 5.541], [10.061, 4.949, 8.044]], "Zr": [[7.669, 8.731, 6.401], [5.366, 5.265, 2.559], [4.134, 0.866, 2.194], [10.069, 8.91, 4.159], [10.487, 0.206, 7.433], [5.729, 0.643, 9.55], [2.888, 8.227, 4.018]]}}, "structure_relaxed_by_dft": {"cubic_cell_side_angstrom": 10.513, "positions_angstrom": {"N": [[6.198, 1.144, 2.213], [0.416, 5.74, 1.082], [6.63, 3.991, 1.366], [1.484, 1.331, 9.063], [4.634, 6.94, 4.016], [2.827, 6.258, 5.711], [7.051, 2.428, 9.486], [9.672, 6.416, 8.918], [2.077, 10.351, 1.02], [1.549, 7.786, 7.955], [9.66, 2.535, 4.776], [2.371, 5.055, 3.073], [0.622, 4.179, 9.182], [5.879, 10.408, 7.336], [7.166, 7.474, 8.171], [6.742, 3.22, 3.953], [4.691, 8.972, 2.266], [6.468, 9.298, 4.388], [4.94, 4.177, 9.674], [8.937, 1.136, 8.085], [4.582, 1.585, 5.209], [8.296, 7.295, 0.377], [1.484, 1.002, 5.785], [2.784, 10.442, 3.627], [5.02, 5.302, 7.257], [4.337, 7.908, 8.005], [1.754, 7.756, 2.412], [2.72, 4.197, 0.652], [0.439, 8.24, 10.478], [1.96, 2.138, 2.335], [9.551, 7.771, 2.462], [0.137, 5.746, 6.547], [4.437, 4.518, 4.793], [1.117, 8.169, 5.202], [4.82, 6.427, 0.908], [4.331, 3.093, 2.7], [2.718, 5.939, 9.5], [7.172, 2.458, 6.483], [10.481, 0.252, 3.084], [3.172, 8.374, 10.392]], "O": [[8.717, 2.375, 2.207], [7.585, 9.484, 1.941], [8.792, 4.003, 7.829], [4.062, 1.273, 0.09], [9.655, 8.984, 8.131], [6.797, 7.092, 2.716], [5.694, 9.299, 10.333], [8.092, 0.677, 3.971], [0.417, 2.819, 7.14], [3.543, 9.72, 6.05], [2.857, 3.565, 7.874], [0.013, 5.785, 3.884], [7.337, 5.197, 9.569], [4.962, 2.3, 7.808], [8.806, 7.38, 5.244], [9.191, 9.849, 5.804], [1.807, 3.589, 5.149], [8.361, 4.829, 5.273], [3.663, 10.421, 8.706], [5.875, 7.203, 6.061]], "Si": [[1.451, 5.045, 10.377], [6.965, 10.403, 3.139], [8.02, 3.228, 5.179], [1.489, 0.594, 2.516], [2.7, 4.826, 4.73], [4.691, 8.251, 0.694], [3.004, 0.587, 5.216], [7.98, 7.926, 1.888], [1.059, 6.101, 2.641], [9.955, 7.17, 0.879], [5.024, 2.999, 4.267], [8.021, 6.633, 9.367], [9.391, 1.488, 3.42], [5.726, 1.504, 6.569], [1.463, 2.889, 8.417], [0.063, 7.884, 8.839], [9.566, 5.906, 5.209], [5.663, 8.152, 3.441], [4.436, 3.888, 8.084], [2.936, 7.497, 8.932], [4.357, 9.548, 7.484], [7.093, 2.663, 2.312], [6.559, 3.921, 10.181], [2.653, 0.569, 9.96], [5.686, 6.839, 7.685], [4.656, 6.058, 5.612], [3.922, 5.249, 10.484], [1.396, 6.985, 6.408], [8.058, 2.534, 8.066], [2.732, 3.564, 2.209], [1.826, 8.63, 0.888], [0.703, 2.488, 5.571], [10.083, 4.977, 8.064]], "Zr": [[7.623, 8.752, 6.366], [5.406, 5.283, 2.576], [4.131, 0.883, 2.152], [10.081, 8.932, 4.178], [10.458, 0.267, 7.483], [5.772, 0.655, 9.51], [2.9, 8.253, 4.054]]}}, "run_times": ["melt and quench on the learned potential PET-MAD-S 1.6 (with VASP's single points, to correct its pressure), 4 runs (100 to 102 atoms): 2,993 to 6,487 s each on 4 vCPUs (AMD EPYC, Intel Xeon).", "r²SCAN+rVV10 relaxation in VASP, 6 runs (100 to 102 atoms): 224 to 587 s each on 16 vCPUs (AMD EPYC).", "r²SCAN response to a field in VASP, 4 runs (100 atoms): 711 to 1,674 s each on 16 vCPUs (AMD EPYC, Intel Xeon).", "r²SCAN+rVV10 force constants in VASP, 4 runs (100 atoms): 328 to 978 s each on 16 vCPUs (AMD EPYC, Intel Xeon).", "r²SCAN+rVV10 elastic constants in VASP, 6 runs (100 to 102 atoms): 533 to 811 s each on 16 vCPUs (AMD EPYC, Intel Xeon).", "HSE06 levels in VASP, 4 runs (100 atoms): 113 to 219 s each on 16 vCPUs (AMD EPYC, Intel Xeon).", "r²SCAN optical spectrum in VASP, 4 runs (100 atoms): 500 to 740 s each on 16 vCPUs (AMD EPYC).", "melt and quench on the learned potential PET-MAD-S 1.6, 2 runs (100 atoms): 6,838 to 6,842 s each on 4 vCPUs (AMD EPYC)."]}